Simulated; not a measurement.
{"formula": "Mn3Sn5Br16", "space_group": "Cm", "property": "orbital make-up of the electronic states", "method": {"name": "r²SCAN+U+rVV10 (U = 1.7 eV on Mn), with Löwdin's projections of the states", "program": "our DFT code", "known_error": "In our tests on eleven compounds of Cr to Ni, VASP's U, which acts on other orbitals than our DFT code's, gave the d states 1 to 9 points more of the valence edge, in one made the lowest empty state another band's, and moved the d states' centre up by up to 0.4 eV and the anion's p down by up to 0.6 in the five where those were compared, while another choice of orbitals often changes a share by 10 to 60% of itself."}, "notes": ["Our DFT code projects the states on free atoms' orbitals, made orthogonal by Löwdin's method, and our own script averages over energy, so counts and shares are approximate.", "A shell's centre is the mean energy of the middle 80% of its filled states, over all its element's atoms, and its marks are the means around their 10% and 90% points. Its count includes its share of the bonds, so a formally empty shell has one too.", "Energies are from the valence-band top, and states are counted down to −12 eV, or −17 for Sn 5s, Sn 5p and Br 4p. A shell may have gaps between its marks, so its centre is a mean and needn't be a level. Weight in a distant band can pull a mark far out, and the centre too.", "The U lowers the filled states of the shell that it acts on and raises the empty ones, so these figures depend on its size.", "The shares of the highest filled and the lowest empty state are means over any states that are degenerate with them. Those within 0.3 eV can differ, since a flatter band nearby can outweigh that state.", "The rest of the states lies in shells that aren't named, such as most elements' outer s, or in no orbital, as between the atoms. Most metals' empty p shells aren't projected on, so their neighbours' counts and shares take in part of that weight.", "These states are calculated without spin–orbit coupling, which would split Br 4p and Sn 5p.", "The remaining notes are on the crystal's structure and ground state.", "In our tests on five chlorides and bromides, the gap in r²SCAN with a U was up to 1.5 eV too narrow.", "r²SCAN+U+rVV10 can choose the wrong magnetic order, or give one to a crystal that really has none."], "caution": "The crystal's structure or ground state is in some doubt; see the notes after the results.", "structure": {"cell": {"a": 14.506, "b": 8.086, "c": 13.22, "beta": 90.88}, "sites": [["Mn", "2a", 0, 0, 0], ["Mn", "4b", 0.0802, 0.2537, 0.5117], ["Sn", "2a", 0.3259, 0, 0.5103], ["Sn", "2a", 0.4994, 0, 0.255], ["Sn", "2a", 0.8409, 0, 0.745], ["Sn", "4b", 0.2502, 0.2437, 0.0098], ["Br", "2a", 0.0094, 0, 0.6217], ["Br", "2a", 0.1498, 0, 0.8803], ["Br", "2a", 0.1517, 0, 0.3973], ["Br", "2a", 0.3165, 0, 0.1676], ["Br", "2a", 0.5089, 0, 0.627], ["Br", "2a", 0.6594, 0, 0.4024], ["Br", "2a", 0.6723, 0, 0.878], ["Br", "2a", 0.8524, 0, 0.1272], ["Br", "4b", 0.0803, 0.2334, 0.1176], ["Br", "4b", 0.2314, 0.2386, 0.6324], ["Br", "4b", 0.4257, 0.2611, 0.8804], ["Br", "4b", 0.4324, 0.257, 0.3869]], "relaxed_in": "r²SCAN+U+rVV10 (U = 1.7 eV on Mn)", "starting_structure": "a calculated one from the Alexandria database"}, "values": {"filled_shells": {"Mn 3d": {"electrons_per_atom": 5.2, "centre_eV": -3.82, "lower_mark_eV": -4.6, "upper_mark_eV": -1.7}, "Sn 5s": {"electrons_per_atom": 2.0, "centre_eV": -5.02, "lower_mark_eV": -7.4, "upper_mark_eV": -0.3}, "Sn 5p": {"electrons_per_atom": 1.5, "centre_eV": null, "lower_mark_eV": null, "upper_mark_eV": -2.2}, "Br 4p": {"electrons_per_atom": 5.4, "centre_eV": -2.53, "lower_mark_eV": -4.4, "upper_mark_eV": -1.0}}, "shares_within_0.3_eV_of_the_valence_band_top_percent": {"Br 4p": 68, "Sn 5s": 28, "Mn 3d": 2, "Sn 5p": 2, "the rest": 1}, "shares_within_0.3_eV_of_the_conduction_band_bottom_percent": {"Sn 5p": 69, "Br 4p": 17, "Mn 3d": 2, "the rest": 11}, "shares_of_the_highest_filled_state_percent": {"Br 4p": 69, "Sn 5s": 28, "Sn 5p": 2, "Mn 3d": 1, "the rest": 1}, "shares_of_the_lowest_empty_state_percent": {"Sn 5p": 68, "Br 4p": 17, "Mn 3d": 2, "the rest": 13}, "other_spins_edge_below_the_valence_band_top_eV": 0.0, "other_spins_edge_above_the_conduction_band_bottom_eV": 0.04, "top_and_bottom_have_opposite_spins": true}, "ground_state": {"method": "r²SCAN+U+rVV10", "program": "our DFT code", "energy_above_hull_meV_per_atom": 49, "magnetic_order": "ferrimagnetic", "kind_of_order_is_decided_in_this_method": false}, "notes_on_the_results": {"notes": ["Part of Sn 5p lies far down, among the s bands, which pull its lower mark down to −14.7 eV, and can pull its centre too, which comes out at −4.49 eV, so neither is given as a value.", "The remaining notes are on the crystal's structure and ground state.", "The magnetic order is undecided, since the lowest states are too close to rank with confidence."]}, "run_times": {"this_property": ["Our DFT code, r²SCAN+U+rVV10 single point with density of states (24 atoms, 48 k-points, 320-point k-mesh for the density of states, spin-polarised): 14 min on 16 vCPUs (Intel Xeon)."]}}